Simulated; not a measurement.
{"formula": "CaGa2P2", "space_group": "P6_3/mmc", "property": "band gap under pressure", "method": {"name": "r²SCAN, from cells of slightly less and more volume with the shape and atoms relaxed, at 0 K", "program": "dft", "known_error": "In our tests of r²SCAN on nine mostly stiff crystals without moments, the gap's dE/d ln V was on average 1.0 eV from the measured one and its dE/dP 7 meV per GPa, though a soft crystal's error per GPa can be many times that."}, "caution": "Some of these results are doubtful; see the notes after them.", "structure": {"cell": {"a": 3.839, "c": 16.397}, "sites": [["Ca", "2a", 0, 0, 0], ["Ga", "4f", "1/3", "2/3", 0.1754], ["P", "4f", "1/3", "2/3", 0.6154]], "relaxed_in": "r²SCAN", "starting_structure": "a calculated one from the Materials Project"}, "values": {"gap_slope_with_pressure_meV_per_GPa": null, "gap_slope_with_log_volume_eV": null, "least_direct_gap_slope_with_log_volume_eV": -6.18, "hydrostatic_bulk_modulus_GPa": 71.4}, "ground_state": {"method": "r²SCAN", "program": "dft", "energy_above_hull_meV_per_atom": 0, "band_gap_eV": 0.46, "magnetic_order": "none"}, "notes_on_the_results": {"notes": ["With 2% less and more volume (steps of 0.02 in ln V), and the shape and atoms relaxed, the pressure changes by +1.49 and −1.37 GPa, which is a bulk modulus of 71.4 GPa. Each 1% of volume changes a by 0.32% and c by 0.36%.", "The r²SCAN gap changes by −53 meV when squeezed and by +39 meV when stretched. Those make no single slope. The squeezed side alone gives a dE/d ln V of 2.63 eV and the stretched side 1.93, and neither counts as a result.", "The least direct gap changes by +125 meV when squeezed and by −123 meV when stretched, so its dE/d ln V is −6.18 eV and its dE/dP is 86.5 meV per GPa.", "The remaining notes are on the crystal's structure and ground state.", "In r²SCAN, a gap as narrow as this crystal's is often half the real one, or less."]}, "run_times": {"this_property": ["r²SCAN relaxation in a fixed cell, 5 runs (10 atoms, 300 k-points): from 5 s (1 step) to 10 s (3 steps) on 16 vCPUs, summing to 34 s.", "r²SCAN single point with band energies, 3 runs (10 atoms, 128 k-points, bands at 24 k-points): 5 s each on 4 vCPUs (AMD EPYC), summing to 15 s.", "Together these used 10 vCPU-minutes."]}}